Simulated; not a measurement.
{"material": "amorphous Ta₁O₂.₁₄N₀.₂₄ on monolayer WSe₂", "family": "amorphous insulators on monolayer channels", "design": {"channel": "WSe2", "host": "Ta", "guest": null, "share": 0.4, "nitrogen": 0.1}, "what": "one periodic stack of amorphous Ta₁O₂.₁₄N₀.₂₄ and monolayer WSe₂, with two interfaces", "formula": "Ta35W12H8N9O78Se24", "method": "A stack is periodic, with one perfect trigonal prismatic sheet of 12 formula units between the two faces of a film of the insulator. The film was melted and quenched alone by the learned potential PET-MAD, with every mass set to 25 u, and four hydrogens on each face, which extra anions balance (two H₂O in an oxide). Restraints kept it within 21 Å, the anions apart, and each hydrogen on an anion near its face. That potential, with D3's dispersion, laid the sheet on the film and set the stack's height. Then r²SCAN+rVV10 relaxed its atoms for up to about eight steps at Γ, and r²SCAN at one other k-point lined up the sheet and the film's middle by the potentials at their atoms. The insulator's edges are medians over 6 cells of the glass alone, which PET-MAD quenched and r²SCAN relaxed. They are from PBE0 with 1/ε∞ of exact exchange, in one snapshot of PET-MAD's zero-point and 300 K vibrations. The sheet is cut from the 2H crystal, as r²SCAN+rVV10 relaxes that. Its edges are the free sheet's in HSE06, each moved as spin–orbit coupling moves r²SCAN's. The code is our DFT code, but for the crystal, the spin–orbit shifts and the glass's ε∞, which are VASP's.", "check_against_measurements": {"summary": "This method failed its check, against 20 barriers for holes by photoemission on MoS₂ and WS₂ of one or more layers. A change of insulator was 1.31 eV off (root mean square), where 0.5 was allowed and predicting no change gives 1.28. The values were 1.0 eV off, and the worst, one each of TiO₂ and ZnO, 2.5 eV. Three changes of channel on silica were 0.95 eV off, against 0.57. Six conduction edges by internal photoemission were from 0.4 eV too low to 1.4 eV too high. These figures are from before hydrogen was tethered to the anions in the melt. The channel's gap, which the barrier for electrons subtracts, is unchecked, as are the density, the permittivity and the bonds.", "properties": {}}, "caveats": ["The barriers rest on the dipoles of the film's faces, which the potential and the assumed amount of hydrogen set, and the standard errors leave that out. The potential feels no long-range field, and nothing keeps a film unpolarised. So a stack's barriers are for the film's middle, between faces whose own can differ by 2 eV. An insulator that is grown on a sheet may meet it quite differently, and its screening of the sheet's gap isn't included.", "A stack has a gap if r²SCAN gives it over 0.3 eV at its one k-point. The others are averaged in, and the mean is unsound if they are the majority.", "By our own rule, a cell is partly crystallised if its cations' strongest Bragg peak is over half a perfect crystal's. Glassy ones have 0.15 to 0.4 of it, and some lie between.", "The hybrid's gaps of these glasses can miss those of real films by about 2 eV either way. Silica's is 9.9 eV against a measured 8.9 (Afanas'ev and Stesmans, 2000).", "The quick quench leaves defects in some films, such as molecules of water, or silicon with under four anions."], "this_stack": {"electron_barrier_ev": 0.195, "hole_barrier_ev": 2.824, "r2scan_gap_at_one_k_point_ev": 1.63}, "mean_of_all_stacks": {"electron_barrier_ev": 0.1, "hole_barrier_ev": 2.92, "percent_with_a_gap": 93.75}, "partly_crystallised": false, "strongest_bragg_peak_of_the_cations": 0.27, "closest_pair_across_without_hydrogen": {"atoms": "Se–O", "angstrom": 3.02}, "hydrogens_on_no_anion": 0, "oxygens_with_two_or_more_hydrogens": 0, "quench_ps": 14.7, "structure_from_learned_potential": {"lattice_angstrom": [[11.424, 0.0, 0.0], [-5.712, 9.894, 0.0], [0.0, 0.0, 25.713]], "sites_fractional": [["W", 0.1465, 0.6717, 0.0623], ["Se", 0.8137, 0.3382, 0.9981], ["Se", 0.8135, 0.3386, 0.1272], ["W", 0.3126, 0.0052, 0.0623], ["Se", 0.9794, 0.6718, 0.9979], ["Se", 0.9798, 0.672, 0.1272], ["W", 0.1468, 0.1715, 0.0625], ["Se", 0.813, 0.8395, 0.9989], ["Se", 0.8111, 0.8376, 0.1262], ["W", 0.313, 0.5042, 0.0621], ["Se", 0.9806, 0.1724, 0.9982], ["Se", 0.98, 0.1714, 0.1274], ["W", 0.4793, 0.8384, 0.0622], ["Se", 0.1465, 0.5046, 0.9976], ["Se", 0.1477, 0.5059, 0.1272], ["W", 0.4796, 0.3381, 0.0624], ["Se", 0.1457, 0.0045, 0.9976], ["Se", 0.1459, 0.0045, 0.1275], ["W", 0.6451, 0.6701, 0.0619], ["Se", 0.3132, 0.3376, 0.9973], ["Se", 0.313, 0.3376, 0.1269], ["W", 0.8126, 0.0063, 0.0626], ["Se", 0.4793, 0.6712, 0.9975], ["Se", 0.4798, 0.6718, 0.1261], ["W", 0.6462, 0.1715, 0.0626], ["Se", 0.313, 0.8383, 0.9976], ["Se", 0.3127, 0.8388, 0.1267], ["W", 0.8131, 0.505, 0.0625], ["Se", 0.4801, 0.1714, 0.9978], ["Se", 0.4793, 0.1714, 0.1273], ["W", 0.9799, 0.8384, 0.0628], ["Se", 0.6467, 0.5044, 0.9976], ["Se", 0.6462, 0.5051, 0.1271], ["W", 0.9807, 0.3387, 0.0628], ["Se", 0.6457, 0.0052, 0.998], ["Se", 0.6452, 0.0045, 0.1272], ["O", 0.3288, 0.4267, 0.6484], ["O", 0.1237, 0.2759, 0.5943], ["Ta", 0.3271, 0.1893, 0.4201], ["N", 0.9682, 0.2402, 0.3839], ["O", 0.5475, 0.763, 0.5256], ["O", 0.9022, 0.6857, 0.3744], ["N", 0.8409, 0.4885, 0.6977], ["O", 0.8688, 0.9917, 0.7949], ["O", 0.8596, 0.6845, 0.7775], ["Ta", 0.9672, 0.2618, 0.5463], ["O", 0.8007, 0.2376, 0.6899], ["O", 0.6595, 0.4223, 0.799], ["Ta", 0.6539, 0.2603, 0.4613], ["O", 0.2479, 0.2266, 0.485], ["O", 0.809, 0.7999, 0.552], ["Ta", 0.4158, 0.478, 0.3311], ["Ta", 0.4848, 0.1541, 0.5921], ["O", 0.4633, 0.9563, 0.3142], ["N", 0.4178, 0.5115, 0.2425], ["O", 0.8882, 0.7833, 0.6407], ["O", 0.3229, 0.9479, 0.7842], ["O", 0.5989, 0.2457, 0.65], ["O", 0.0757, 0.5144, 0.773], ["Ta", 0.691, 0.7359, 0.6288], ["Ta", 0.4784, 0.5113, 0.6988], ["O", 0.0009, 0.2773, 0.7539], ["O", 0.4887, 0.4938, 0.4889], ["O", 0.0716, 0.9392, 0.5046], ["O", 0.5961, 0.5604, 0.3655], ["O", 0.4526, 0.3518, 0.2976], ["O", 0.5, 0.9921, 0.6078], ["O", 0.5392, 0.7723, 0.8746], ["Ta", 0.49, 0.9538, 0.7655], ["O", 0.8038, 0.3325, 0.7745], ["Ta", 0.7447, 0.7051, 0.3976], ["O", 0.8091, 0.0304, 0.8973], ["O", 0.1132, 0.9994, 0.7592], ["N", 0.32, 0.3599, 0.3946], ["Ta", 0.0882, 0.3881, 0.8186], ["O", 0.844, 0.2707, 0.4938], ["O", 0.3879, 0.2518, 0.6004], ["O", 0.5249, 0.5196, 0.8572], ["O", 0.3029, 0.4928, 0.5431], ["O", 0.3994, 0.1434, 0.359], ["O", 0.598, 0.591, 0.5823], ["Ta", 0.0626, 0.6948, 0.3944], ["Ta", 0.9929, 0.8676, 0.5764], ["O", 0.3154, 0.6883, 0.614], ["Ta", 0.8683, 0.6639, 0.7054], ["N", 0.3075, 0.0081, 0.4461], ["O", 0.8037, 0.3854, 0.421], ["O", 0.6426, 0.7219, 0.7973], ["O", 0.9023, 0.8578, 0.2359], ["O", 0.3369, 0.8024, 0.5026], ["O", 0.4146, 0.7597, 0.7826], ["O", 0.069, 0.775, 0.702], ["Ta", 0.2329, 0.8874, 0.5061], ["O", 0.6224, 0.9912, 0.817], ["Ta", 0.8552, 0.9398, 0.2812], ["O", 0.6465, 0.2156, 0.8761], ["O", 0.4047, 0.7636, 0.2298], ["Ta", 0.2184, 0.4959, 0.6057], ["Ta", 0.9655, 0.3637, 0.4297], ["O", 0.5195, 0.2996, 0.4455], ["Ta", 0.4036, 0.9843, 0.3821], ["O", 0.5046, 0.6833, 0.6662], ["O", 0.8097, 0.5363, 0.8755], ["N", 0.7967, 0.7774, 0.8754], ["O", 0.4633, 0.8622, 0.4083], ["O", 0.7878, 0.8276, 0.338], ["O", 0.8424, 0.1664, 0.5973], ["O", 0.5513, 0.1463, 0.7515], ["Ta", 0.0355, 0.115, 0.76], ["Ta", 0.6393, 0.6611, 0.5104], ["O", 0.7584, 0.6356, 0.4653], ["N", 0.6749, 0.8968, 0.6241], ["O", 0.9431, 0.3615, 0.8608], ["N", 0.6818, 0.6299, 0.6921], ["O", 0.0829, 0.7327, 0.4628], ["O", 0.3237, 0.0203, 0.5559], ["O", 0.1156, 0.2313, 0.8208], ["O", 0.963, 0.1156, 0.5068], ["O", 0.0913, 0.7837, 0.5677], ["O", 0.6104, 0.7345, 0.4385], ["O", 0.2183, 0.8304, 0.3634], ["O", 0.0853, 0.0373, 0.6066], ["O", 0.5151, 0.3679, 0.711], ["Ta", 0.7733, 0.3733, 0.8418], ["Ta", 0.504, 0.8282, 0.2856], ["O", 0.1011, 0.3698, 0.4768], ["O", 0.2808, 0.0671, 0.6715], ["Ta", 0.113, 0.2343, 0.3506], ["O", 0.4609, 0.6718, 0.3246], ["O", 0.0964, 0.459, 0.6674], ["O", 0.3621, 0.8717, 0.6974], ["Ta", 0.6494, 0.3135, 0.7191], ["O", 0.0552, 0.4479, 0.5681], ["O", 0.4071, 0.5171, 0.7615], ["O", 0.1714, 0.2125, 0.7043], ["Ta", 0.0194, 0.0322, 0.4579], ["Ta", 0.4696, 0.84, 0.6463], ["O", 0.5844, 0.1109, 0.4206], ["O", 0.6878, 0.9275, 0.2601], ["O", 0.3258, 0.5815, 0.4403], ["Ta", 0.7265, 0.8967, 0.8444], ["Ta", 0.3014, 0.4154, 0.4759], ["O", 0.8671, 0.8933, 0.4323], ["Ta", 0.7766, 0.0661, 0.6628], ["Ta", 0.4496, 0.7512, 0.463], ["Ta", 0.2198, 0.9371, 0.7231], ["N", 0.1292, 0.0975, 0.3951], ["Ta", 0.7236, 0.6176, 0.8304], ["Ta", 0.2242, 0.2074, 0.636], ["O", 0.608, 0.965, 0.7065], ["O", 0.0142, 0.1105, 0.2954], ["O", 0.6006, 0.2277, 0.5355], ["Ta", 0.9598, 0.4064, 0.7154], ["Ta", 0.4419, 0.642, 0.8236], ["O", 0.2595, 0.5147, 0.8477], ["O", 0.2203, 0.3949, 0.3115], ["O", 0.0652, 0.5317, 0.3922], ["O", 0.9092, 0.0508, 0.6954], ["H", 0.3576, 0.4188, 0.2266], ["H", 0.4536, 0.2783, 0.3167], ["H", 0.3815, 0.5736, 0.2322], ["H", 0.5096, 0.5476, 0.2251], ["H", 0.8617, 0.803, 0.9056], ["H", 0.4743, 0.4246, 0.8491], ["H", 0.8511, 0.1267, 0.8925], ["H", 0.6237, 0.1275, 0.8613]]}, "structure_after_r2scan": {"lattice_angstrom": [[11.424, 0.0, 0.0], [-5.712, 9.894, 0.0], [0.0, 0.0, 25.713]], "sites_fractional": [["W", 0.104, 0.6684, 0.0619], ["Se", 0.7712, 0.3354, 0.9972], ["Se", 0.7702, 0.335, 0.1269], ["W", 0.2701, 0.0015, 0.0617], ["Se", 0.9374, 0.669, 0.9971], ["Se", 0.9375, 0.6684, 0.1272], ["W", 0.1039, 0.1671, 0.0621], ["Se", 0.7699, 0.8354, 0.998], ["Se", 0.7687, 0.8341, 0.127], ["W", 0.2699, 0.5012, 0.0615], ["Se", 0.9371, 0.1688, 0.9981], ["Se", 0.937, 0.1678, 0.1272], ["W", 0.4372, 0.8351, 0.0616], ["Se", 0.1034, 0.5017, 0.9967], ["Se", 0.1046, 0.5023, 0.1271], ["W", 0.4377, 0.3348, 0.0615], ["Se", 0.1029, 0.0008, 0.9968], ["Se", 0.104, 0.0011, 0.1273], ["W", 0.6031, 0.6673, 0.0614], ["Se", 0.2702, 0.3341, 0.9967], ["Se", 0.2704, 0.3343, 0.1263], ["W", 0.7689, 0.0014, 0.0623], ["Se", 0.4364, 0.6676, 0.9964], ["Se", 0.4372, 0.6682, 0.1256], ["W", 0.6036, 0.1678, 0.0618], ["Se", 0.2703, 0.8349, 0.9967], ["Se", 0.2709, 0.8353, 0.1268], ["W", 0.7711, 0.5021, 0.0619], ["Se", 0.4373, 0.168, 0.9967], ["Se", 0.437, 0.168, 0.1267], ["W", 0.9371, 0.835, 0.0625], ["Se", 0.6046, 0.5014, 0.9965], ["Se", 0.6042, 0.5016, 0.1266], ["W", 0.9377, 0.336, 0.0623], ["Se", 0.6037, 0.0017, 0.9966], ["Se", 0.6024, 0.001, 0.1272], ["O", 0.3399, 0.4277, 0.6475], ["O", 0.1361, 0.2777, 0.5929], ["Ta", 0.3454, 0.1963, 0.4189], ["N", 0.9819, 0.2371, 0.3869], ["O", 0.5608, 0.7661, 0.5257], ["O", 0.9147, 0.6878, 0.3737], ["N", 0.8545, 0.4881, 0.6978], ["O", 0.88, 0.9882, 0.7952], ["O", 0.8713, 0.6834, 0.7766], ["Ta", 0.9799, 0.2642, 0.547], ["O", 0.8065, 0.2354, 0.6913], ["O", 0.673, 0.419, 0.7959], ["Ta", 0.6684, 0.2643, 0.4628], ["O", 0.2567, 0.2289, 0.4831], ["O", 0.8197, 0.8039, 0.552], ["Ta", 0.4276, 0.4831, 0.3307], ["Ta", 0.4991, 0.1585, 0.5935], ["O", 0.4815, 0.9649, 0.3157], ["N", 0.4231, 0.5151, 0.2422], ["O", 0.9005, 0.7829, 0.6402], ["O", 0.334, 0.9484, 0.7838], ["O", 0.6092, 0.2484, 0.6513], ["O", 0.0879, 0.5126, 0.7726], ["Ta", 0.7042, 0.7387, 0.6284], ["Ta", 0.4916, 0.5093, 0.6975], ["O", 0.0083, 0.274, 0.7547], ["O", 0.4989, 0.4942, 0.4895], ["O", 0.087, 0.9482, 0.5054], ["O", 0.6097, 0.5634, 0.3657], ["O", 0.4687, 0.361, 0.2962], ["O", 0.5138, 0.9951, 0.6088], ["O", 0.5493, 0.7677, 0.8739], ["Ta", 0.4987, 0.9492, 0.7659], ["O", 0.8172, 0.3296, 0.7757], ["Ta", 0.7589, 0.7081, 0.3969], ["O", 0.8157, 0.0272, 0.8965], ["O", 0.124, 0.9994, 0.7583], ["N", 0.3363, 0.3648, 0.3949], ["Ta", 0.097, 0.3858, 0.819], ["O", 0.8579, 0.2749, 0.4945], ["O", 0.4, 0.2546, 0.6007], ["O", 0.5324, 0.5145, 0.8537], ["O", 0.3147, 0.4983, 0.5422], ["O", 0.4179, 0.1487, 0.3598], ["O", 0.6117, 0.5934, 0.5821], ["Ta", 0.0758, 0.6969, 0.3934], ["Ta", 0.0038, 0.871, 0.5758], ["O", 0.3263, 0.6882, 0.615], ["Ta", 0.8824, 0.6642, 0.7049], ["N", 0.3199, 0.0135, 0.4463], ["O", 0.8162, 0.3857, 0.4208], ["O", 0.6541, 0.722, 0.797], ["O", 0.9101, 0.8522, 0.2377], ["O", 0.3466, 0.8042, 0.5017], ["O", 0.4217, 0.7557, 0.7821], ["O", 0.0821, 0.7753, 0.7016], ["Ta", 0.244, 0.8917, 0.5062], ["O", 0.6304, 0.9856, 0.8168], ["Ta", 0.8636, 0.9393, 0.2802], ["O", 0.6536, 0.2099, 0.8748], ["O", 0.4082, 0.7688, 0.2324], ["Ta", 0.2299, 0.4969, 0.6052], ["Ta", 0.9781, 0.3659, 0.4301], ["O", 0.5337, 0.3038, 0.447], ["Ta", 0.419, 0.9867, 0.3827], ["O", 0.5205, 0.6858, 0.6653], ["O", 0.8113, 0.5305, 0.875], ["N", 0.8055, 0.771, 0.8747], ["O", 0.4814, 0.8663, 0.4082], ["O", 0.7969, 0.8337, 0.3396], ["O", 0.8566, 0.1693, 0.5984], ["O", 0.5627, 0.1449, 0.7518], ["Ta", 0.0448, 0.1137, 0.761], ["Ta", 0.6505, 0.6619, 0.5098], ["O", 0.7703, 0.6367, 0.4655], ["N", 0.6857, 0.8995, 0.6234], ["O", 0.955, 0.3661, 0.8617], ["N", 0.6957, 0.6308, 0.6912], ["O", 0.0951, 0.7388, 0.4613], ["O", 0.339, 0.0226, 0.5561], ["O", 0.1265, 0.2292, 0.8206], ["O", 0.9732, 0.1181, 0.5066], ["O", 0.1024, 0.7872, 0.5669], ["O", 0.6261, 0.7389, 0.4391], ["O", 0.2345, 0.8342, 0.3645], ["O", 0.0966, 0.0394, 0.6072], ["O", 0.5252, 0.3669, 0.7117], ["Ta", 0.7846, 0.3691, 0.8433], ["Ta", 0.5155, 0.8325, 0.2856], ["O", 0.1137, 0.3755, 0.4781], ["O", 0.293, 0.0703, 0.6716], ["Ta", 0.1228, 0.2321, 0.35], ["O", 0.4729, 0.6742, 0.3246], ["O", 0.1061, 0.4529, 0.6673], ["O", 0.3731, 0.873, 0.6968], ["Ta", 0.6633, 0.3133, 0.7222], ["O", 0.0667, 0.4512, 0.5684], ["O", 0.4207, 0.5201, 0.7593], ["O", 0.182, 0.2138, 0.7044], ["Ta", 0.0361, 0.0407, 0.4571], ["Ta", 0.4823, 0.8408, 0.6464], ["O", 0.5967, 0.1133, 0.4232], ["O", 0.696, 0.9246, 0.2581], ["O", 0.3406, 0.5856, 0.4392], ["Ta", 0.7377, 0.8942, 0.846], ["Ta", 0.312, 0.4187, 0.475], ["O", 0.8872, 0.8952, 0.4331], ["Ta", 0.7861, 0.0669, 0.6633], ["Ta", 0.4622, 0.7548, 0.4637], ["Ta", 0.2321, 0.9384, 0.7227], ["N", 0.1456, 0.1002, 0.3933], ["Ta", 0.7317, 0.6135, 0.8287], ["Ta", 0.2356, 0.2089, 0.6364], ["O", 0.6176, 0.9621, 0.7071], ["O", 0.0205, 0.1127, 0.295], ["O", 0.6164, 0.2336, 0.5373], ["Ta", 0.9713, 0.4059, 0.7156], ["Ta", 0.4514, 0.6383, 0.823], ["O", 0.2699, 0.5116, 0.8467], ["O", 0.2319, 0.3953, 0.3128], ["O", 0.0786, 0.5331, 0.3929], ["O", 0.919, 0.0516, 0.6954], ["H", 0.3642, 0.422, 0.2264], ["H", 0.4771, 0.291, 0.3146], ["H", 0.3847, 0.5757, 0.2321], ["H", 0.5151, 0.5523, 0.2246], ["H", 0.8702, 0.7909, 0.9049], ["H", 0.4798, 0.4178, 0.8492], ["H", 0.8784, 0.1095, 0.9146], ["H", 0.637, 0.123, 0.8605]]}, "definitions": "The barrier for holes is the channel's valence edge less the insulator's, and that for electrons is the insulator's conduction edge less the channel's. By our own rule, the glass's valence edge passes over one filled level for every 20 anions, which in oxides usually puts it 0.2 to 0.7 eV under the highest, and with nitrogen can put it further. Its conduction edge passes over up to as many empty levels that are spread over fewer than ten atoms.", "run_times": ["r²SCAN and HSE06 on the channel in our DFT code, 2 runs (3 to 12 atoms): 24 to 45 s each on 16 vCPUs (AMD EPYC, Intel Xeon).", "melt, quench and vibrations of the glass with PET-MAD, 6 runs (98 atoms): 808 to 2,066 s each on 4 vCPUs (AMD EPYC, Intel Xeon).", "r²SCAN relaxation of the glass in our DFT code, 6 runs (98 atoms): 106 to 384 s each on 16 vCPUs (AMD EPYC).", "levels of the glass in our DFT code, once with HSE06 and twice with dielectric-dependent PBE0, 6 runs (98 atoms): 179 to 394 s each on 16 vCPUs (AMD EPYC).", "melt and quench of the film with PET-MAD, 16 runs (130 atoms): 721 to 2,483 s each on 4 vCPUs (AMD EPYC, Intel Xeon).", "relaxation of the sheet on the film with PET-MAD and D3, 16 runs (166 atoms): 182 to 641 s each on 4 vCPUs (AMD EPYC, Intel Xeon).", "r²SCAN+rVV10 relaxation of the stack in our DFT code, 16 runs (166 atoms): 84 to 147 s each on 16 vCPUs (AMD EPYC, Intel Xeon)."]}